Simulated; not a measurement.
{"formula": "NdVO3", "space_group": "P-1", "property": "lattice thermal conductivity", "of": {"temperature_K": 300}, "method": {"name": "the phonons' Boltzmann equation with three-phonon, four-phonon and isotope scattering but none by spins, and wave-like tunnelling between branches, on forces from r²SCAN+U", "program": "Our DFT code, phono3py 4.13 and FourPhonon 1.3, with our own scripts for the force constants", "known_error": "Our test against measurement left out runs that failed such a check."}, "notes": ["The crystal is taken as perfectly ordered, and any mixing of its elements on one kind of site, as in a solid solution, would usually lower the conductivity, and greatly if their masses differ widely.", "The forces are those of the antiferromagnetic state that was calculated, at 0 K. Heat that the spins carry is left out, and so is their scattering of phonons. That scattering would lower the lattice's part, above all where the spins are disordered. In our test at 300 K, MnF₂, MnO and MnTe, and NiO and Fe₂O₃ with a U, came out at 0.7 to 1.4 times their measured conductivities, but Cr₂O₃ at 3.4 times.", "The 4f levels of Nd, which scatter phonons and hold heat in a real crystal, are left out.", "An element's sites are numbered in the order in which the structure lists them.", "Wavevectors q are in the reciprocal axes of the conventional cell.", "Our tests of these vibrations against measurement had no crystal with a partly filled 4f shell in the core.", "The remaining notes are on the crystal's structure and ground state.", "Nd is calculated as trivalent, with its 4f electrons held in the core, so their moment and levels are left out. Its PAW file is pslibrary's, regenerated with an added f projector that was set by agreement with VASP.", "In our tests on oxides, the gap in r²SCAN with a U missed measured ones by 0.5 eV on average, and was about as often too wide as too narrow.", "r²SCAN+U can choose the wrong magnetic order, or give one to a crystal that really has none.", "With a U, an order of the d orbitals can distort a crystal far more than it really does."], "caution": "Some of these results are doubtful; see the notes after them.", "values": {"conductivity_W_per_m_K": null}, "structure": {"cell": {"a": 5.445, "b": 5.587, "c": 7.827, "alpha": 89.75, "beta": 89.77, "gamma": 88.69}, "sites": [["Nd", "2i", 0.0072, 0.5504, 0.2501], ["Nd", "2i", 0.484, 0.0532, 0.2497], ["V", "1a", 0, 0, 0], ["V", "1b", 0, 0, 0.5], ["V", "1e", 0.5, 0.5, 0], ["V", "1h", 0.5, 0.5, 0.5], ["O", "2i", 0.0886, 0.023, 0.7545], ["O", "2i", 0.2009, 0.2878, 0.4537], ["O", "2i", 0.2104, 0.2978, 0.046], ["O", "2i", 0.2936, 0.792, 0.4543], ["O", "2i", 0.2941, 0.793, 0.0449], ["O", "2i", 0.4145, 0.5246, 0.7453]], "relaxed_in": "r²SCAN+U (U = 1 eV on V)", "starting_structure": "a calculated one from the Materials Project"}, "ground_state": {"method": "r²SCAN+U", "program": "our DFT code", "energy_above_hull_meV_per_atom": 0, "magnetic_order_without_4f_moments": "antiferromagnetic"}, "notes_on_the_results": {"notes": ["Those differ slightly, which adds to the error of any difference between the runs, and can by itself fail a check.", "The conductivity isn't settled, since the fitted force constants miss the cubic forces by 32.0%, where the limit is 25%. That is a failure of the fit, which in a magnet or a metal can come of the electrons changing their state as the atoms move.", "The solution itself came to 6.70 W/(m K), as a mean over directions. That and the figures below may be far off, and count as no values. The force constants were fitted to the forces in 70 randomly displaced supercells, with Born charges found by perturbation theory in our DFT code with PBEsol+U, on the crystal as relaxed in that, with a U of 2.4 eV on V.", "By direction, the solution came to 7.27 W/(m K) along a, 5.87 along b and 6.93 along c, and its principal values are 5.69, 6.64 and 7.76. The lowest lies 22° from b.", "The heat capacity is 2.75 MJ/(m³ K). In displacements as large as classical thermal motion's, the cubic forces are 15% of the harmonic ones. The strongest bonds set that figure, which says little of a loosely held atom. Over all the modes, most of which carry little heat, the phonons' widths are on average 1.9% of their frequencies. Four-phonon collisions make 4% of the scattering of those that carry the heat.", "Half of the heat is carried by phonons below 60 cm⁻¹, and nine tenths below 208, in a spectrum that reaches 677. Half is carried by free paths of over 72 nm, in modes that hold 0.40% of the heat capacity. Half is carried by phonons that are faster than 3.2 km/s, and half by those that live longer than 21 ps. These medians follow whichever modes still carry the heat, so more scattering can raise them.", "By frequency, in steps of 50 cm⁻¹ from zero, the shares of the heat are 39, 46, 4, 1, 3 and 3%, with 4% above 300. By branch, counted from the lowest at each wavevector, the first 6 carry 23, 27, 32, 2, 1 and 1%, and the other 54 together 14%.", "These are the 8 modes with the largest shares of the heat on this mesh of 315 wavevectors, each with its number of equivalent wavevectors, its frequency, speed and lifetime, and their joint share: branch 3 at q = (1/9, 0, 0), ×2, 44 cm⁻¹, 6.3 km/s, 82 ps, 8.3%; branch 3 at q = (0, 0, 1/5), ×2, 54 cm⁻¹, 5.9 km/s, 34 ps, 4.3%; branch 3 at q = (0, 1/7, 0), ×2, 49 cm⁻¹, 5.0 km/s, 28 ps, 2.5%; branch 2 at q = (0, 1/7, 0), ×2, 33 cm⁻¹, 3.7 km/s, 50 ps, 2.5%; branch 2 at q = (0, 0, 1/5), ×2, 32 cm⁻¹, 3.6 km/s, 46 ps, 2.1%; branch 3 at q = (1/9, 0, −1/5), ×2, 70 cm⁻¹, 5.6 km/s, 24 ps, 2.1%; branch 1 at q = (0, 0, 1/5), ×2, 31 cm⁻¹, 3.5 km/s, 45 ps, 2.0%; branch 3 at q = (1/9, 0, 1/5), ×2, 67 cm⁻¹, 5.5 km/s, 22 ps, 1.9%. The modes nearest Γ also stand for the longer waves that the mesh misses, so their shares, and those of the lowest frequencies, depend on the mesh.", "It would be 4% higher without four-phonon scattering, 1% higher with one isotope of each element, and the same by relaxation times, which treat every collision as resisting the flow. Tunnelling between modes gives 7% of it, or 0.46 W/(m K), which is left out of the shares of the heat above. Our own correction for the longest sound waves, which phono3py's mesh samples poorly, gives 18% of the conductivity. In grains of 100 nm, whose walls scatter every phonon, it is 3.92 W/(m K), or 59% as much. That includes 0.46 W/(m K) of tunnelling, which was calculated again with the walls' scattering added to the modes' widths. Of the heat in those grains, tunnelling aside, half is carried below 71 cm⁻¹ and nine tenths below 274, and the lowest three branches carry 68%. With tunnelling, the conductivity within such a grain is 4.02 W/(m K) along a, 3.73 along b and 4.00 along c. Tunnelling isn't calculated again for the mean values without four-phonon scattering and with one isotope of each element, but is held at 0.46 W/(m K).", "By the fitted force constants, the lowest optical mode at Γ is 89 cm⁻¹, moving the atoms mostly along c, with 89% of its kinetic energy on Nd (45% on Nd1 and 44% on Nd2); and the lowest mode of the waves that double the cell, at q = (1/2, 1/2, 0), is 66 cm⁻¹, with 85% of its kinetic energy on Nd (75% on Nd1). A mode can be low because its atoms are heavy, so these shares needn't show which atom is held most loosely.", "A separate calculation of its harmonic spectrum, by frozen waves, found no imaginary mode at its own wavevectors.", "The remaining notes are on the crystal's structure and ground state.", "The crystal's structure is within 0.1 Å of space group P2_1/m.", "The crystal's relaxation began in space group Pnma with 20 atoms in the primitive cell, and didn't keep that symmetry.", "Against the structure on which the magnetic orders were first compared, the lowest one's relaxation strains the crystal by up to 2.0% and shifts atoms by up to 0.05 Å."]}, "run_times": {"this_property": ["Drawing of randomly displaced supercells: 6 s on 4 vCPUs (AMD EPYC).", "Our DFT code, r²SCAN+U single point, 71 runs (spin-polarised): from 2.2 min (120 atoms, 6 k-points) to 30 min (200 atoms, 12 k-points) on 16 vCPUs, summing to 8.3 h.", "Our DFT code, r²SCAN+U single point, with its SCF unconverged (200 atoms, 4 k-points, spin-polarised): 4.8 h on 16 vCPUs (AMD EPYC).", "Our DFT code, r²SCAN+U single point, with its SCF unconverged, 2 runs (200 atoms, 12 k-points, spin-polarised): 3.3 to 5.8 h each on 32 vCPUs (AMD EPYC).", "Our DFT code, r²SCAN+U single point (200 atoms, 4 k-points, spin-polarised): 3.2 h on 32 vCPUs (Intel Xeon).", "Our DFT code, r²SCAN+U single point (120 atoms, 6 k-points, spin-polarised): 18 min on 16 vCPUs (AMD EPYC).", "Our DFT code, r²SCAN+U single point, out of memory (200 atoms, 12 k-points, spin-polarised): 32 s on 32 vCPUs (AMD EPYC).", "Our DFT code, PBEsol+U single point, 2 runs (40 atoms, 3×3×3 k-mesh, spin-polarised): 23 to 26 s each on 16 vCPUs (AMD EPYC).", "Our DFT code, PBEsol+U search for the lowest filling of the orbitals (40 atoms, 8 k-points, spin-polarised, light settings): 4.5 min on 4 vCPUs (AMD EPYC).", "Our DFT code, PBEsol+U relaxation, 2 runs (40 atoms, spin-polarised): 2.9 min (90 k-points, 2 steps) and 9.7 min (3×3×3 k-mesh, 13 steps) on 16 vCPUs (AMD EPYC).", "Our DFT code, PBEsol+U single point with band energies, 2 runs (40 atoms, 90 k-points, spin-polarised): 67 s (bands at 24 k-points) and 3.4 min (bands at 112 k-points) on 16 vCPUs (AMD EPYC).", "Our DFT code, PBEsol+U DFPT permittivity and Born charges with their ground state (40 atoms, 48 k-points, 4×4×4 k-mesh for the field's response in a reduced basis, spin-polarised): 11 min on 32 vCPUs (AMD EPYC).", "phono3py and FourPhonon, phonon Boltzmann transport with three-phonon scattering and randomly sampled four-phonon processes, after a fit of force constants to given forces (20 atoms, 315 three-phonon q-points): 14 min on 16 vCPUs (AMD EPYC).", "Together these used 624 vCPU-hours."]}}